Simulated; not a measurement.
{"formula": "BaCr2O4", "space_group": "Pmmn", "property": "infrared spectrum", "method": {"name": "r²SCAN+U (U = 1 eV on Cr), from the harmonic vibrations at Γ and the Born charges, with those charges from Berry phases, and with the electronic permittivity in HSE06", "program": "dft", "known_error": "In our tests of r²SCAN on 200 measured infrared and Raman lines of 41 crystals, half of the frequencies were within 1.6% and nine in ten within 7%, soft ones worst, but no intensity was compared with a measurement; none of those tests was on a magnet."}, "notes": ["In our tests HSE06's electronic permittivity was 5% below the measured one in MnO, and 7 to 25% below PBEsol+U's in four oxides.", "By symmetry, the optical modes are 11Ag + 6B1g + 8B2g + 11B3g, seen in Raman spectra alone; 13B1u + 13B2u + 10B3u, seen in infrared spectra alone; and 9Au, seen in neither.", "Only a few kinds of bond are examined in naming a mode's motion, so it may also stretch others.", "The magnetic order has less symmetry than the atoms, and the modes are averaged over its domains, so any splitting that it causes is left out.", "The lines are at their harmonic, transverse frequencies. Stability away from Γ wasn't calculated. Intensities are areas, averaged over directions and for a mole of the formula as it's written. A relative one has the largest as 100, and is null where symmetry forbids the line. Brackets give the direction of the field that is absorbed. Only the main shares of the kinetic energy are given.", "The remaining notes are on the crystal's structure and ground state.", "In our tests on oxides, the gap in r²SCAN with a U missed measured ones by 0.5 eV on average, and was about as often too wide as too narrow.", "r²SCAN+U can choose the wrong magnetic order, or give one to a crystal that really has none."], "caution": "The crystal's structure or ground state is in some doubt; see the notes after the results.", "values": {"infrared_active_lines": 36, "strongest_line_cm-1": 459, "its_intensity_km_per_mol": 1501, "total_intensity_km_per_mol": 4792, "highest_polar_longitudinal_frequency_cm-1": 678, "lines": [{"frequency_cm-1": 37, "symmetry": "Au", "relative_intensity": null, "raman_active": false, "kinetic_energy": "Cr 63%, O 37%"}, {"frequency_cm-1": 55, "symmetry": "B2g", "relative_intensity": null, "raman_active": true, "kinetic_energy": "Ba 100%"}, {"frequency_cm-1": 64, "symmetry": "B2u (∥ b)", "relative_intensity": 0, "raman_active": false, "kinetic_energy": "Cr 63%, O 35%"}, {"frequency_cm-1": 68, "symmetry": "Ag", "relative_intensity": null, "raman_active": true, "kinetic_energy": "Ba 98%"}, {"frequency_cm-1": 72, "symmetry": "B3u (∥ a)", "relative_intensity": 2, "raman_active": false, "kinetic_energy": "Ba 55%, Cr 29%, O 16%"}, {"frequency_cm-1": 93, "symmetry": "B1u (∥ c)", "relative_intensity": 2, "raman_active": false, "kinetic_energy": "Ba 66%, Cr 22%"}, {"frequency_cm-1": 103, "symmetry": "B1u (∥ c)", "relative_intensity": 0, "raman_active": false, "kinetic_energy": "Ba 84%"}, {"frequency_cm-1": 105, "symmetry": "B3u (∥ a)", "relative_intensity": 0, "raman_active": false, "kinetic_energy": "Ba 94%"}, {"frequency_cm-1": 108, "symmetry": "Ag", "relative_intensity": null, "raman_active": true, "kinetic_energy": "Ba 99%"}, {"frequency_cm-1": 112, "symmetry": "B2g", "relative_intensity": null, "raman_active": true, "kinetic_energy": "Ba 99%"}, {"frequency_cm-1": 114, "symmetry": "B3g", "relative_intensity": null, "raman_active": true, "kinetic_energy": "Ba 93%"}, {"frequency_cm-1": 120, "symmetry": "B2u (∥ b)", "relative_intensity": 0, "raman_active": false, "kinetic_energy": "Ba 95%"}, {"frequency_cm-1": 179, "symmetry": "B1u (∥ c)", "relative_intensity": 0, "raman_active": false, "kinetic_energy": "Cr 67%, O 31%"}, {"frequency_cm-1": 182, "symmetry": "B3g", "relative_intensity": null, "raman_active": true, "kinetic_energy": "Ba 96%"}, {"frequency_cm-1": 193, "symmetry": "B2u (∥ b)", "relative_intensity": 23, "raman_active": false, "kinetic_energy": "Ba 53%, O 24%, Cr 23%"}, {"frequency_cm-1": 229, "symmetry": "Au", "relative_intensity": null, "raman_active": false, "kinetic_energy": "Cr 70%, O 30%"}, {"frequency_cm-1": 237, "symmetry": "B3u (∥ a)", "relative_intensity": 0, "raman_active": false, "kinetic_energy": "Cr 70%, O 26%"}, {"frequency_cm-1": 245, "symmetry": "Ag", "relative_intensity": null, "raman_active": true, "kinetic_energy": "Cr 70%, O 29%"}, {"frequency_cm-1": 250, "symmetry": "Au", "relative_intensity": null, "raman_active": false, "kinetic_energy": "Cr 82%, O 18%"}, {"frequency_cm-1": 251, "symmetry": "B3u (∥ a)", "relative_intensity": 0, "raman_active": false, "kinetic_energy": "Cr 81%, O 19%"}, {"frequency_cm-1": 252, "symmetry": "B2u (∥ b)", "relative_intensity": 0, "raman_active": false, "kinetic_energy": "Cr 79%, O 19%"}, {"frequency_cm-1": 254, "symmetry": "B3g", "relative_intensity": null, "raman_active": true, "kinetic_energy": "Cr 66%, O 28%"}, {"frequency_cm-1": 256, "symmetry": "B1u (∥ c)", "relative_intensity": 0, "raman_active": false, "kinetic_energy": "Cr 82%, O 17%"}, {"frequency_cm-1": 288, "symmetry": "B3u (∥ a)", "relative_intensity": 0, "raman_active": false, "kinetic_energy": "Cr 83%, O 17%"}, {"frequency_cm-1": 289, "symmetry": "Au", "relative_intensity": null, "raman_active": false, "kinetic_energy": "Cr 84%, O 16%"}, {"frequency_cm-1": 289, "symmetry": "B3g", "relative_intensity": null, "raman_active": true, "kinetic_energy": "Cr 83%, O 16%"}, {"frequency_cm-1": 291, "symmetry": "Ag", "relative_intensity": null, "raman_active": true, "kinetic_energy": "Cr 83%, O 16%"}, {"frequency_cm-1": 325, "symmetry": "B2g", "relative_intensity": null, "raman_active": true, "kinetic_energy": "Cr 71%, O 29%"}, {"frequency_cm-1": 325, "symmetry": "B1g", "relative_intensity": null, "raman_active": true, "kinetic_energy": "Cr 73%, O 27%"}, {"frequency_cm-1": 337, "symmetry": "B2u (∥ b)", "relative_intensity": 0, "raman_active": false, "kinetic_energy": "Cr 66%, O 33%"}, {"frequency_cm-1": 340, "symmetry": "B1u (∥ c)", "relative_intensity": 0, "raman_active": false, "kinetic_energy": "Cr 72%, O 27%"}, {"frequency_cm-1": 375, "symmetry": "B2u (∥ b)", "relative_intensity": 0, "raman_active": false, "kinetic_energy": "Cr 71%, O 29%"}, {"frequency_cm-1": 376, "symmetry": "B1u (∥ c)", "relative_intensity": 2, "raman_active": false, "kinetic_energy": "Cr 70%, O 30%"}, {"frequency_cm-1": 390, "symmetry": "Ag", "relative_intensity": null, "raman_active": true, "kinetic_energy": "O 92%", "motion": "stretches Cr–O"}, {"frequency_cm-1": 391, "symmetry": "B3g", "relative_intensity": null, "raman_active": true, "kinetic_energy": "O 91%", "motion": "stretches Cr–O"}, {"frequency_cm-1": 395, "symmetry": "Au", "relative_intensity": null, "raman_active": false, "kinetic_energy": "O 69%, Cr 31%", "motion": "stretches Cr–O"}, {"frequency_cm-1": 397, "symmetry": "B3u (∥ a)", "relative_intensity": 5, "raman_active": false, "kinetic_energy": "O 70%, Cr 30%", "motion": "stretches Cr–O"}, {"frequency_cm-1": 402, "symmetry": "B3g", "relative_intensity": null, "raman_active": true, "kinetic_energy": "O 81%, Cr 19%", "motion": "stretches Cr–O"}, {"frequency_cm-1": 402, "symmetry": "Ag", "relative_intensity": null, "raman_active": true, "kinetic_energy": "O 80%, Cr 20%", "motion": "stretches Cr–O"}, {"frequency_cm-1": 418, "symmetry": "B2g", "relative_intensity": null, "raman_active": true, "kinetic_energy": "O 99%", "motion": "stretches Cr–O"}, {"frequency_cm-1": 420, "symmetry": "B1g", "relative_intensity": null, "raman_active": true, "kinetic_energy": "O 100%", "motion": "stretches Cr–O"}, {"frequency_cm-1": 424, "symmetry": "B3u (∥ a)", "relative_intensity": 7, "raman_active": false, "kinetic_energy": "O 92%", "motion": "stretches Cr–O"}, {"frequency_cm-1": 426, "symmetry": "Au", "relative_intensity": null, "raman_active": false, "kinetic_energy": "O 92%", "motion": "stretches Cr–O"}, {"frequency_cm-1": 429, "symmetry": "B2u (∥ b)", "relative_intensity": 0, "raman_active": false, "kinetic_energy": "O 65%, Cr 35%", "motion": "stretches Cr–O"}, {"frequency_cm-1": 431, "symmetry": "B1g", "relative_intensity": null, "raman_active": true, "kinetic_energy": "O 98%", "motion": "stretches Cr–O"}, {"frequency_cm-1": 432, "symmetry": "B2g", "relative_intensity": null, "raman_active": true, "kinetic_energy": "O 96%", "motion": "stretches Cr–O"}, {"frequency_cm-1": 435, "symmetry": "B1u (∥ c)", "relative_intensity": 76, "raman_active": false, "kinetic_energy": "O 67%, Cr 33%", "motion": "stretches Cr–O"}, {"frequency_cm-1": 438, "symmetry": "B3u (∥ a)", "relative_intensity": 0, "raman_active": false, "kinetic_energy": "O 82%, Cr 18%", "motion": "stretches Cr–O"}, {"frequency_cm-1": 440, "symmetry": "Au", "relative_intensity": null, "raman_active": false, "kinetic_energy": "O 83%, Cr 17%", "motion": "stretches Cr–O"}, {"frequency_cm-1": 444, "symmetry": "B3g", "relative_intensity": null, "raman_active": true, "kinetic_energy": "O 97%", "motion": "stretches Cr–O"}, {"frequency_cm-1": 446, "symmetry": "Ag", "relative_intensity": null, "raman_active": true, "kinetic_energy": "O 96%", "motion": "stretches Cr–O"}, {"frequency_cm-1": 450, "symmetry": "B2u (∥ b)", "relative_intensity": 0, "raman_active": false, "kinetic_energy": "O 97%", "motion": "stretches Cr–O"}, {"frequency_cm-1": 455, "symmetry": "B1u (∥ c)", "relative_intensity": 3, "raman_active": false, "kinetic_energy": "O 96%", "motion": "stretches Cr–O"}, {"frequency_cm-1": 455, "symmetry": "B2g", "relative_intensity": null, "raman_active": true, "kinetic_energy": "O 92%", "motion": "stretches Cr–O"}, {"frequency_cm-1": 455, "symmetry": "Ag", "relative_intensity": null, "raman_active": true, "kinetic_energy": "O 96%", "motion": "stretches Cr–O"}, {"frequency_cm-1": 455, "symmetry": "B1g", "relative_intensity": null, "raman_active": true, "kinetic_energy": "O 87%", "motion": "stretches Cr–O"}, {"frequency_cm-1": 456, "symmetry": "B3g", "relative_intensity": null, "raman_active": true, "kinetic_energy": "O 98%", "motion": "stretches Cr–O"}, {"frequency_cm-1": 457, "symmetry": "Au", "relative_intensity": null, "raman_active": false, "kinetic_energy": "O 67%, Cr 33%", "motion": "stretches Cr–O"}, {"frequency_cm-1": 459, "symmetry": "B3u (∥ a)", "relative_intensity": 100, "raman_active": false, "kinetic_energy": "O 68%, Cr 32%", "motion": "stretches Cr–O"}, {"frequency_cm-1": 463, "symmetry": "B2g", "relative_intensity": null, "raman_active": true, "kinetic_energy": "O 88%", "motion": "stretches Cr–O"}, {"frequency_cm-1": 466, "symmetry": "B2u (∥ b)", "relative_intensity": 0, "raman_active": false, "kinetic_energy": "O 66%, Cr 34%", "motion": "stretches Cr–O"}, {"frequency_cm-1": 467, "symmetry": "B1g", "relative_intensity": null, "raman_active": true, "kinetic_energy": "O 93%", "motion": "stretches Cr–O"}, {"frequency_cm-1": 469, "symmetry": "B1u (∥ c)", "relative_intensity": 16, "raman_active": false, "kinetic_energy": "O 68%, Cr 31%", "motion": "stretches Cr–O"}, {"frequency_cm-1": 480, "symmetry": "B3u (∥ a)", "relative_intensity": 4, "raman_active": false, "kinetic_energy": "O 88%", "motion": "stretches Cr–O"}, {"frequency_cm-1": 486, "symmetry": "Au", "relative_intensity": null, "raman_active": false, "kinetic_energy": "O 89%", "motion": "stretches Cr–O"}, {"frequency_cm-1": 499, "symmetry": "B3g", "relative_intensity": null, "raman_active": true, "kinetic_energy": "O 89%", "motion": "stretches Cr–O"}, {"frequency_cm-1": 513, "symmetry": "B2u (∥ b)", "relative_intensity": 5, "raman_active": false, "kinetic_energy": "O 72%, Cr 27%", "motion": "stretches Cr–O"}, {"frequency_cm-1": 513, "symmetry": "B1u (∥ c)", "relative_intensity": 0, "raman_active": false, "kinetic_energy": "O 76%, Cr 24%", "motion": "stretches Cr–O"}, {"frequency_cm-1": 513, "symmetry": "Ag", "relative_intensity": null, "raman_active": true, "kinetic_energy": "O 92%", "motion": "stretches Cr–O"}, {"frequency_cm-1": 517, "symmetry": "B2u (∥ b)", "relative_intensity": 5, "raman_active": false, "kinetic_energy": "O 80%, Cr 19%", "motion": "stretches Cr–O"}, {"frequency_cm-1": 541, "symmetry": "B1u (∥ c)", "relative_intensity": 25, "raman_active": false, "kinetic_energy": "O 90%", "motion": "stretches Cr–O"}, {"frequency_cm-1": 549, "symmetry": "B2u (∥ b)", "relative_intensity": 25, "raman_active": false, "kinetic_energy": "O 72%, Cr 28%", "motion": "stretches Cr–O"}, {"frequency_cm-1": 565, "symmetry": "B1g", "relative_intensity": null, "raman_active": true, "kinetic_energy": "O 94%", "motion": "stretches Cr–O"}, {"frequency_cm-1": 566, "symmetry": "B2g", "relative_intensity": null, "raman_active": true, "kinetic_energy": "O 95%", "motion": "stretches Cr–O"}, {"frequency_cm-1": 573, "symmetry": "B1u (∥ c)", "relative_intensity": 0, "raman_active": false, "kinetic_energy": "O 89%", "motion": "stretches Cr–O"}, {"frequency_cm-1": 578, "symmetry": "B3g", "relative_intensity": null, "raman_active": true, "kinetic_energy": "O 99%", "motion": "stretches Cr–O"}, {"frequency_cm-1": 586, "symmetry": "B2u (∥ b)", "relative_intensity": 15, "raman_active": false, "kinetic_energy": "O 86%", "motion": "stretches Cr–O"}, {"frequency_cm-1": 587, "symmetry": "Ag", "relative_intensity": null, "raman_active": true, "kinetic_energy": "O 98%"}, {"frequency_cm-1": 594, "symmetry": "B3g", "relative_intensity": null, "raman_active": true, "kinetic_energy": "O 97%"}, {"frequency_cm-1": 595, "symmetry": "Ag", "relative_intensity": null, "raman_active": true, "kinetic_energy": "O 100%", "motion": "stretches Cr–O"}, {"frequency_cm-1": 653, "symmetry": "B1u (∥ c)", "relative_intensity": 0, "raman_active": false, "kinetic_energy": "O 72%, Cr 28%", "motion": "stretches Cr–O"}]}, "structure": {"origin_choice": 2, "cell": {"a": 5.926, "b": 12.321, "c": 5.171}, "sites": [["Ba", "2a", 0.25, 0.25, 0.1323], ["Ba", "2b", 0.25, 0.75, 0.4437], ["Cr", "4c", 0, 0, 0], ["Cr", "4e", 0.25, 0.0052, 0.5022], ["O", "4e", 0.25, 0.086, 0.8311], ["O", "4e", 0.25, 0.5803, 0.1685], ["O", "8g", -0.0029, 0.0871, 0.3335]], "relaxed_in": "r²SCAN+U (U = 1 eV on Cr)", "starting_structure": "a measured one from the Crystallography Open Database"}, "ground_state": {"method": "r²SCAN+U", "program": "dft", "energy_above_hull_meV_per_atom": 0, "magnetic_order": "antiferromagnetic"}, "notes_on_the_results": {"notes": ["The Born charges, as means over directions and each element's atoms, are 2.96 for Ba, 2.88 for Cr and −2.18 for O. A line's dipole needn't follow from the mean Born charges, since their principal values run from 2.05 to 4.58 for Ba, from 1.45 to 3.73 for Cr and from −2.64 to −1.66 for O.", "The remaining notes are on the crystal's structure and ground state.", "In its magnetic order, a distortion shifts atoms by up to 0.05 Å, which is averaged out in the structure that is given."]}, "run_times": {"this_property": ["r²SCAN+U finite-difference Γ-point phonons with their ground state (28 atoms, 48 k-points, spin-polarised): 68 min on 16 vCPUs (AMD EPYC).", "r²SCAN+U single point with Berry-phase polarisation, 43 runs (28 atoms, 90 k-points, spin-polarised): 3.4 to 8.9 min each on 16 vCPUs, summing to 3.1 h.", "HSE06 single point (28 atoms, 12 k-points, spin-polarised): 64 s on 16 vCPUs (AMD EPYC).", "HSE06 DFPT permittivity and Born charges with their ground state (28 atoms, 12 k-points, spin-polarised): 15 min on 32 vCPUs (AMD EPYC).", "Together these used 77 vCPU-hours."]}}